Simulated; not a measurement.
{"formula": "Ni9S8", "space_group": "Fm-3m", "property": "band gap", "method": {"name": "HSE06, without phonons or spin–orbit coupling", "program": "dft", "known_error": "In our tests HSE06 and r²SCAN disagreed on which magnets are half-metals, as on Co₂MnSi and Co₂FeSi, and we have no test of one spin's gap against measurement."}, "notes": ["HSE06 exaggerates a metal's splitting of the spins, and can make a half-metal of one that really has no such gap, or no moments.", "The calculation keeps the crystal's symmetry, so it could miss a gap that needs orbitals or charges to order, or atoms to pair.", "The remaining notes are on the crystal's structure and ground state.", "r²SCAN can give a metal moments that are too large, or that the real one lacks, and can choose the wrong order."], "caution": "Some of these results are doubtful; see the notes after them.", "structure": {"cell": {"a": 10.006}, "sites": [["Ni", "4a", 0, 0, 0], ["Ni", "32f", 0.3731, 0.3731, 0.3731], ["S", "8c", 0.25, 0.25, 0.25], ["S", "24e", 0.2428, 0, 0]], "relaxed_in": "r²SCAN", "starting_structure": "a guess, made by putting other elements into another crystal's structure, and relaxing or resizing it with learned potentials"}, "values": {"band_gap_eV": 0.0}, "ground_state": {"method": "r²SCAN", "program": "dft", "energy_above_hull_meV_per_atom": 26, "band_gap_eV": 0.0, "magnetic_order": "ferromagnetic"}, "notes_on_the_results": {"notes": ["It is a half-metal in HSE06: the minority spin has a gap of 0.86 eV, with the Fermi level about 0.7 eV above the gap's lower edge.", "The moments change markedly in HSE06: one on Ni is 1.22 μB, against 0.34 μB in r²SCAN.", "In r²SCAN it isn't a half-metal.", "The remaining notes are on the crystal's structure and ground state.", "Another structure of this formula, one from the Materials Project in space group C222, lies 9 meV per atom below the crystal."]}, "run_times": {"this_property": ["HSE06 single point with band energies, 2 runs (17 atoms, 4×4×4 k-mesh, bands at 2 k-points, spin-polarised): 60 s to 2.1 min each on 16 vCPUs (Intel Xeon).", "PBEsol+U single point, 7 runs (17 atoms, 2×2×2 k-mesh, spin-polarised): 7 to 25 s each on 4 vCPUs (Intel Xeon), summing to 1.8 min.", "PBEsol+U search for the lowest filling of the orbitals (17 atoms, 2×2×2 k-mesh, spin-polarised, light settings): 2.6 min on 4 vCPUs (Intel Xeon).", "Together these used 67 vCPU-minutes."]}}